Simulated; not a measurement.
{"series": "Crystals in Fm-3m with 1 In, 1 Sc and 2 X in the primitive cell: Hall coefficients", "what_changes": "the element X, and at times its site or the structure's type", "about": "These values are gathered from the members' own records, and the series may have further members that aren't given here. A pair of members is compared in the methods that have both. The methods disagree on it if two put it in opposite orders, each by more than any stated margin, and it's otherwise too close to tell if one is within that margin. Signs are counted likewise. A percentage is null where the mean size is within the margin. Agreement between methods doesn't show that they're right.", "quantities": [{"quantity": "the mean weak-field Hall coefficient at 295 K, for equal mean free paths, in 1e-10 m³/C", "methods_and_checks": ["Plane-wave PAW DFT, on perfect crystals at zero pressure, some of which may really be disordered, or stable only at another pressure or temperature. The main method is r²SCAN. Every method takes the main one's 0 K lattice. The transport is semiclassical, and the scattering isn't calculated: all states are assumed to have equal paths. The mean is a third of the Hall tensor's trace, and is negative for electrons. Our Hall coefficients missed their lab check, which was fixed beforehand for equal paths. In 15 nonmagnetic compounds at room temperature, two of them silicides and none an aluminide, the main method's differed from the measured ones by a median 59%, with one sign wrong, and 5 of 14 elements' signs were wrong too. For equal times the compounds' differed by 57%, with no sign wrong. With the phonons' own scattering they differed by 39%, with no sign wrong, in the 14 that gave a value. Most of the measurements are of films or were read off figures, and three doubtful ones were left out. Other studies of three of our worst misses, which we looked for only afterwards, differ from those used by up to tenfold and lie nearer to ours, so these figures may overstate our errors up to twofold."], "members": [{"member": "ScNi2In (Fm-3m)", "note": "In HSE06 the program warned of a possible lower state, with a gap or unpaired spins, though true metals can get that warning too. None was searched for.", "r²SCAN": 1.02, "PBEsol": 0.979, "LAK": 1.13, "HSE06": 0.881, "r²SCAN with spin–orbit coupling": 1.02}, {"member": "ScCu2In (Fm-3m)", "note": "The mean Hall coefficient's sign depends on the scattering: r²SCAN's for equal paths is the opposite of that for equal times, and so may be wrong. In r²SCAN its bands' parts of the mean Hall coefficient for equal paths nearly cancel, so unequal scattering could change even its sign.", "r²SCAN": 1.63, "PBEsol": 1.61, "LAK": 2.15, "HSE06": 0.519, "r²SCAN with spin–orbit coupling": 1.59}, {"member": "ScPd2In (Fm-3m)", "note": "In HSE06 the program warned of a possible lower state, with a gap or unpaired spins, though true metals can get that warning too. None was searched for. Its lattice has imaginary harmonic phonons at 295 K in PBEsol, of up to 2i meV. Whether the real crystal keeps this structure wasn't calculated.", "r²SCAN": 0.995, "PBEsol": 1.01, "LAK": 0.99, "HSE06": 0.926, "r²SCAN with spin–orbit coupling": 0.984}, {"member": "ScAg2In (Fm-3m)", "note": "The mean Hall coefficient's sign depends on the scattering: r²SCAN's for equal paths is the opposite of that for equal times, and so may be wrong. In r²SCAN its bands' parts of the mean Hall coefficient for equal paths nearly cancel, so unequal scattering could change even its sign.", "r²SCAN": 0.986, "PBEsol": 1.47, "LAK": 0.177, "HSE06": 0.986, "r²SCAN with spin–orbit coupling": 0.805}, {"member": "ScPt2In (Fm-3m)", "note": "In HSE06 the program warned of a possible lower state, with a gap or unpaired spins, though true metals can get that warning too. None was searched for. Its lattice has imaginary harmonic phonons at 295 K in r²SCAN, PBEsol and RPBE, of up to 5.2i meV. Whether the real crystal keeps this structure wasn't calculated. In r²SCAN its bands' parts of the mean Hall coefficient for equal paths nearly cancel, so unequal scattering could change even its sign.", "r²SCAN": 0.386, "PBEsol": 0.423, "LAK": 0.304, "HSE06": 1.06, "r²SCAN with spin–orbit coupling": 0.214}, {"member": "ScAu2In (Fm-3m)", "note": "The mean Hall coefficient's sign depends on the scattering: r²SCAN's for equal paths is the opposite of that for equal times, and so may be wrong. In r²SCAN its bands' parts of the mean Hall coefficient for equal paths nearly cancel, so unequal scattering could change even its sign.", "r²SCAN": 1.05, "PBEsol": 1.13, "LAK": 0.84, "HSE06": 0.888, "r²SCAN with spin–orbit coupling": -0.299}], "agreement": {"margin": 0.05, "all methods": {"on_each_member's_sign": {"agree": 5, "disagree": 1}, "on_each_pair's_order": {"agree": 0, "disagree": 14, "too_close_to_tell": 1}}, "PBEsol against r²SCAN": {"on_each_member's_sign": {"agree": 6, "disagree": 0}, "on_each_pair's_order": {"agree": 10, "disagree": 1, "too_close_to_tell": 4}, "mean_difference": 0.0925, "mean_absolute_difference_as_percent_of_the_mean_size": 11.2, "mean_absolute_difference_in_changes_between_members_as_percent_of_their_mean_size": 45.8}, "LAK against r²SCAN": {"on_each_member's_sign": {"agree": 6, "disagree": 0}, "on_each_pair's_order": {"agree": 9, "disagree": 2, "too_close_to_tell": 4}, "mean_difference": -0.0793, "mean_absolute_difference_as_percent_of_the_mean_size": 28.6, "mean_absolute_difference_in_changes_between_members_as_percent_of_their_mean_size": 119.3}, "HSE06 against r²SCAN": {"on_each_member's_sign": {"agree": 6, "disagree": 0}, "on_each_pair's_order": {"agree": 0, "disagree": 10, "too_close_to_tell": 5}, "mean_difference": -0.134, "mean_absolute_difference_as_percent_of_the_mean_size": 35.5, "mean_absolute_difference_in_changes_between_members_as_percent_of_their_mean_size": 147.3}, "r²SCAN with spin–orbit coupling against r²SCAN": {"on_each_member's_sign": {"agree": 5, "disagree": 1}, "on_each_pair's_order": {"agree": 8, "disagree": 3, "too_close_to_tell": 4}, "mean_difference": -0.292, "mean_absolute_difference_as_percent_of_the_mean_size": 28.9, "mean_absolute_difference_in_changes_between_members_as_percent_of_their_mean_size": 114.8}}}, {"quantity": "the mean weak-field Hall coefficient at 295 K, for equal relaxation times, in 1e-10 m³/C", "methods_and_checks": ["Plane-wave PAW DFT, on perfect crystals at zero pressure, some of which may really be disordered, or stable only at another pressure or temperature. The main method is r²SCAN. Every method takes the main one's 0 K lattice. The transport is semiclassical, and the scattering isn't calculated: all states are assumed to have equal times. The mean is a third of the Hall tensor's trace, and is negative for electrons. Our Hall coefficients missed their lab check, which was fixed beforehand for equal paths. In 15 nonmagnetic compounds at room temperature, two of them silicides and none an aluminide, the main method's differed from the measured ones by a median 59%, with one sign wrong, and 5 of 14 elements' signs were wrong too. For equal times the compounds' differed by 57%, with no sign wrong. With the phonons' own scattering they differed by 39%, with no sign wrong, in the 14 that gave a value. Most of the measurements are of films or were read off figures, and three doubtful ones were left out. Other studies of three of our worst misses, which we looked for only afterwards, differ from those used by up to tenfold and lie nearer to ours, so these figures may overstate our errors up to twofold."], "members": [{"member": "ScNi2In (Fm-3m)", "note": "In HSE06 the program warned of a possible lower state, with a gap or unpaired spins, though true metals can get that warning too. None was searched for.", "r²SCAN": 0.608, "PBEsol": 0.512, "LAK": 0.811, "HSE06": 0.38, "r²SCAN with spin–orbit coupling": 0.62}, {"member": "ScCu2In (Fm-3m)", "note": "The mean Hall coefficient's sign depends on the scattering: r²SCAN's for equal paths is the opposite of that for equal times, and so may be wrong. In r²SCAN its bands' parts of the mean Hall coefficient for equal paths nearly cancel, so unequal scattering could change even its sign.", "r²SCAN": -0.264, "PBEsol": -0.188, "LAK": -0.181, "HSE06": -0.644, "r²SCAN with spin–orbit coupling": -0.278}, {"member": "ScPd2In (Fm-3m)", "note": "In HSE06 the program warned of a possible lower state, with a gap or unpaired spins, though true metals can get that warning too. None was searched for. Its lattice has imaginary harmonic phonons at 295 K in PBEsol, of up to 2i meV. Whether the real crystal keeps this structure wasn't calculated.", "r²SCAN": 0.302, "PBEsol": 0.3, "LAK": 0.324, "HSE06": 0.245, "r²SCAN with spin–orbit coupling": 0.28}, {"member": "ScAg2In (Fm-3m)", "note": "The mean Hall coefficient's sign depends on the scattering: r²SCAN's for equal paths is the opposite of that for equal times, and so may be wrong. In r²SCAN its bands' parts of the mean Hall coefficient for equal paths nearly cancel, so unequal scattering could change even its sign.", "r²SCAN": -0.332, "PBEsol": -0.086, "LAK": -0.8, "HSE06": -0.207, "r²SCAN with spin–orbit coupling": -0.461}, {"member": "ScPt2In (Fm-3m)", "note": "In HSE06 the program warned of a possible lower state, with a gap or unpaired spins, though true metals can get that warning too. None was searched for. Its lattice has imaginary harmonic phonons at 295 K in r²SCAN, PBEsol and RPBE, of up to 5.2i meV. Whether the real crystal keeps this structure wasn't calculated. In r²SCAN its bands' parts of the mean Hall coefficient for equal paths nearly cancel, so unequal scattering could change even its sign.", "r²SCAN": 0.374, "PBEsol": 0.399, "LAK": 0.322, "HSE06": 0.534, "r²SCAN with spin–orbit coupling": 0.338}, {"member": "ScAu2In (Fm-3m)", "note": "The mean Hall coefficient's sign depends on the scattering: r²SCAN's for equal paths is the opposite of that for equal times, and so may be wrong. In r²SCAN its bands' parts of the mean Hall coefficient for equal paths nearly cancel, so unequal scattering could change even its sign.", "r²SCAN": -0.136, "PBEsol": -0.09, "LAK": -0.283, "HSE06": -0.1, "r²SCAN with spin–orbit coupling": -0.836}], "agreement": {"margin": 0.05, "all methods": {"on_each_member's_sign": {"agree": 6, "disagree": 0}, "on_each_pair's_order": {"agree": 10, "disagree": 4, "too_close_to_tell": 1}}, "PBEsol against r²SCAN": {"on_each_member's_sign": {"agree": 6, "disagree": 0}, "on_each_pair's_order": {"agree": 13, "disagree": 1, "too_close_to_tell": 1}, "mean_difference": 0.0492, "mean_absolute_difference_as_percent_of_the_mean_size": 24.4, "mean_absolute_difference_in_changes_between_members_as_percent_of_their_mean_size": 27.9}, "LAK against r²SCAN": {"on_each_member's_sign": {"agree": 6, "disagree": 0}, "on_each_pair's_order": {"agree": 13, "disagree": 1, "too_close_to_tell": 1}, "mean_difference": -0.0598, "mean_absolute_difference_as_percent_of_the_mean_size": 48.4, "mean_absolute_difference_in_changes_between_members_as_percent_of_their_mean_size": 58.4}, "HSE06 against r²SCAN": {"on_each_member's_sign": {"agree": 6, "disagree": 0}, "on_each_pair's_order": {"agree": 13, "disagree": 2}, "mean_difference": -0.0573, "mean_absolute_difference_as_percent_of_the_mean_size": 48.9, "mean_absolute_difference_in_changes_between_members_as_percent_of_their_mean_size": 54.6}, "r²SCAN with spin–orbit coupling against r²SCAN": {"on_each_member's_sign": {"agree": 6, "disagree": 0}, "on_each_pair's_order": {"agree": 13, "disagree": 2}, "mean_difference": -0.148, "mean_absolute_difference_as_percent_of_the_mean_size": 45.3, "mean_absolute_difference_in_changes_between_members_as_percent_of_their_mean_size": 55.6}}}, {"quantity": "the mean weak-field Hall coefficient at 295 K, for the phonons' own scattering, in 1e-10 m³/C", "methods_and_checks": ["Plane-wave PAW DFT, on perfect crystals at zero pressure, some of which may really be disordered, or stable only at another pressure or temperature. The main method is r²SCAN. The linearised Boltzmann equation was solved at 295 K, at each functional's own 0 K lattice and without spin–orbit coupling, with harmonic phonons and their couplings from density-functional perturbation theory. It leaves out thermal expansion, anharmonicity, defects and all other scattering. The mean is a third of the Hall tensor's trace, and is negative for electrons. Our Hall coefficients missed their lab check, which was fixed beforehand for equal paths. In 15 nonmagnetic compounds at room temperature, two of them silicides and none an aluminide, the main method's differed from the measured ones by a median 59%, with one sign wrong, and 5 of 14 elements' signs were wrong too. For equal times the compounds' differed by 57%, with no sign wrong. With the phonons' own scattering they differed by 39%, with no sign wrong, in the 14 that gave a value. Most of the measurements are of films or were read off figures, and three doubtful ones were left out. Other studies of three of our worst misses, which we looked for only afterwards, differ from those used by up to tenfold and lie nearer to ours, so these figures may overstate our errors up to twofold."], "members": [{"member": "ScNi2In (Fm-3m)", "note": "In HSE06 the program warned of a possible lower state, with a gap or unpaired spins, though true metals can get that warning too. None was searched for.", "r²SCAN": 0.878, "PBEsol": 0.736, "RPBE": 0.687}, {"member": "ScCu2In (Fm-3m)", "note": "In r²SCAN, PBEsol and RPBE the program puts the Hall tensor's numerical error at over 5%.", "r²SCAN": 0.176, "PBEsol": 0.416, "RPBE": 0.221}, {"member": "ScPd2In (Fm-3m)", "note": "In HSE06 the program warned of a possible lower state, with a gap or unpaired spins, though true metals can get that warning too. None was searched for. Its lattice has imaginary harmonic phonons at 295 K in PBEsol, of up to 2i meV. Whether the real crystal keeps this structure wasn't calculated. There's no value in PBEsol.", "r²SCAN": 0.632, "RPBE": 0.416}, {"member": "ScAg2In (Fm-3m)", "r²SCAN": 0.648, "PBEsol": 0.999, "RPBE": 0.718}, {"member": "ScPt2In (Fm-3m)", "note": "In HSE06 the program warned of a possible lower state, with a gap or unpaired spins, though true metals can get that warning too. None was searched for. Its lattice has imaginary harmonic phonons at 295 K in r²SCAN, PBEsol and RPBE, of up to 5.2i meV. Whether the real crystal keeps this structure wasn't calculated. There's no value in r²SCAN, PBEsol and RPBE."}, {"member": "ScAu2In (Fm-3m)", "note": "In r²SCAN, PBEsol and RPBE the program warned that its phonons hadn't converged with their meshes.", "r²SCAN": 0.493, "PBEsol": 0.532, "RPBE": 0.527}], "agreement": {"margin": 0.05, "all methods": {"on_each_member's_sign": {"agree": 5, "disagree": 0}, "on_each_pair's_order": {"agree": 7, "disagree": 2, "too_close_to_tell": 1}}, "RPBE against r²SCAN": {"on_each_member's_sign": {"agree": 5, "disagree": 0}, "on_each_pair's_order": {"agree": 7, "disagree": 1, "too_close_to_tell": 2}, "mean_difference": -0.0516, "mean_absolute_difference_as_percent_of_the_mean_size": 19.7, "mean_absolute_difference_in_changes_between_members_as_percent_of_their_mean_size": 51.8}, "PBEsol against r²SCAN": {"on_each_member's_sign": {"agree": 4, "disagree": 0}, "on_each_pair's_order": {"agree": 5, "disagree": 1}, "mean_difference": 0.122, "mean_absolute_difference_as_percent_of_the_mean_size": 35.2, "mean_absolute_difference_in_changes_between_members_as_percent_of_their_mean_size": 74.3}}}, {"quantity": "the transverse magnetoresistance at 295 K, in 10 T and for a path of 10 nm, in %", "methods_and_checks": ["Plane-wave PAW DFT, on perfect crystals at zero pressure, some of which may really be disordered, or stable only at another pressure or temperature. The main method is r²SCAN. Every method takes the main one's 0 K lattice. The transport is semiclassical, and the scattering isn't calculated: all states are assumed to have equal paths. It's a mean over three axes at right angles, and has no lab check."], "members": [{"member": "ScNi2In (Fm-3m)", "note": "In HSE06 the program warned of a possible lower state, with a gap or unpaired spins, though true metals can get that warning too. None was searched for.", "r²SCAN": 0.82, "PBEsol": 0.85, "LAK": 0.8, "HSE06": 0.81, "r²SCAN with spin–orbit coupling": 0.8}, {"member": "ScCu2In (Fm-3m)", "r²SCAN": 1.0, "PBEsol": 1.0, "LAK": 0.91, "HSE06": 1.3, "r²SCAN with spin–orbit coupling": 1.0}, {"member": "ScPd2In (Fm-3m)", "note": "In HSE06 the program warned of a possible lower state, with a gap or unpaired spins, though true metals can get that warning too. None was searched for. Its lattice has imaginary harmonic phonons at 295 K in PBEsol, of up to 2i meV. Whether the real crystal keeps this structure wasn't calculated.", "r²SCAN": 0.93, "PBEsol": 0.95, "LAK": 0.9, "HSE06": 0.9, "r²SCAN with spin–orbit coupling": 0.88}, {"member": "ScAg2In (Fm-3m)", "r²SCAN": 1.4, "PBEsol": 1.3, "LAK": 1.5, "HSE06": 1.4, "r²SCAN with spin–orbit coupling": 1.2}, {"member": "ScPt2In (Fm-3m)", "note": "In HSE06 the program warned of a possible lower state, with a gap or unpaired spins, though true metals can get that warning too. None was searched for. Its lattice has imaginary harmonic phonons at 295 K in r²SCAN, PBEsol and RPBE, of up to 5.2i meV. Whether the real crystal keeps this structure wasn't calculated.", "r²SCAN": 1.2, "PBEsol": 1.2, "LAK": 1.2, "HSE06": 0.91, "r²SCAN with spin–orbit coupling": 0.94}, {"member": "ScAu2In (Fm-3m)", "r²SCAN": 1.4, "PBEsol": 1.5, "LAK": 1.5, "HSE06": 1.4, "r²SCAN with spin–orbit coupling": 1.1}], "agreement": {"margin": 0.01, "all methods": {"on_each_member's_sign": {"agree": 6, "disagree": 0}, "on_each_pair's_order": {"agree": 11, "disagree": 2, "too_close_to_tell": 2}}, "PBEsol against r²SCAN": {"on_each_member's_sign": {"agree": 6, "disagree": 0}, "on_each_pair's_order": {"agree": 14, "disagree": 0, "too_close_to_tell": 1}, "mean_difference": 0.00833, "mean_absolute_difference_as_percent_of_the_mean_size": 3.7, "mean_absolute_difference_in_changes_between_members_as_percent_of_their_mean_size": 24.6}, "LAK against r²SCAN": {"on_each_member's_sign": {"agree": 6, "disagree": 0}, "on_each_pair's_order": {"agree": 13, "disagree": 0, "too_close_to_tell": 2}, "mean_difference": 0.01, "mean_absolute_difference_as_percent_of_the_mean_size": 5.0, "mean_absolute_difference_in_changes_between_members_as_percent_of_their_mean_size": 30.2}, "HSE06 against r²SCAN": {"on_each_member's_sign": {"agree": 6, "disagree": 0}, "on_each_pair's_order": {"agree": 12, "disagree": 1, "too_close_to_tell": 2}, "mean_difference": -0.005, "mean_absolute_difference_as_percent_of_the_mean_size": 9.3, "mean_absolute_difference_in_changes_between_members_as_percent_of_their_mean_size": 67.6}, "r²SCAN with spin–orbit coupling against r²SCAN": {"on_each_member's_sign": {"agree": 6, "disagree": 0}, "on_each_pair's_order": {"agree": 13, "disagree": 1, "too_close_to_tell": 1}, "mean_difference": -0.138, "mean_absolute_difference_as_percent_of_the_mean_size": 12.3, "mean_absolute_difference_in_changes_between_members_as_percent_of_their_mean_size": 52.5}}}]}